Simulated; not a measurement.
{"formula": "Li4PN3", "space_group": "Cc", "property": "electric field gradients and quadrupole couplings", "method": {"name": "r²SCAN", "program": "dft", "known_error": "In our tests on 74 crystals, 83 quadrupole couplings of various elements lay typically 10% from the measured ones, and within 25% four times in five, though small ones can be far off."}, "notes": ["The gradients are for atoms at rest. Vzz is the tensor's principal value of largest size. A coupling is the size of eQVzz/h, for the isotope's tabulated quadrupole moment Q (Stone, IAEA, INDC(NDS)-0833, 2021). A site's number counts its element's sites in the structure's order.", "The remaining notes are on the crystal's structure and ground state.", "The gap in r²SCAN is typically 20 to 30% too narrow, by our tests."], "caution": "Some of these results are doubtful; see the notes after them.", "values": {"sites": {"Li1": {"Vzz_1e21_V_per_m2": 0.27, "asymmetry": 0.82, "isotope": "7Li", "quadrupole_coupling_size_MHz": 0.258, "highest_NQR_line_MHz": 0.143}, "Li2": {"Vzz_1e21_V_per_m2": 0.42, "asymmetry": 0.09, "isotope": "7Li", "quadrupole_coupling_size_MHz": 0.41, "highest_NQR_line_MHz": 0.205}, "Li3": {"Vzz_1e21_V_per_m2": 0.31, "asymmetry": 0.23, "isotope": "7Li", "quadrupole_coupling_size_MHz": 0.298, "highest_NQR_line_MHz": 0.15}, "Li4": {"Vzz_1e21_V_per_m2": 0.187, "asymmetry": 0.2, "isotope": "7Li", "quadrupole_coupling_size_MHz": 0.181, "highest_NQR_line_MHz": 0.091}, "P": {"Vzz_1e21_V_per_m2": 10.5, "asymmetry": 0.15}, "N1": {"Vzz_1e21_V_per_m2": -4.05, "asymmetry": 0.22, "Vzz_axis": "at 88° to its shortest bond (to P)", "isotope": "14N", "quadrupole_coupling_size_MHz": 2.0, "highest_NQR_line_MHz": 1.61}, "N2": {"Vzz_1e21_V_per_m2": -4.21, "asymmetry": 0.38, "Vzz_axis": "at 86° to its shortest bond (to P)", "isotope": "14N", "quadrupole_coupling_size_MHz": 2.08, "highest_NQR_line_MHz": 1.76}, "N3": {"Vzz_1e21_V_per_m2": -4.94, "asymmetry": 0.21, "Vzz_axis": "at 88° to its shortest bond (to P)", "isotope": "14N", "quadrupole_coupling_size_MHz": 2.44, "highest_NQR_line_MHz": 1.96}}}, "structure": {"cell": {"a": 9.819, "b": 5.009, "c": 7.061, "beta": 111.47}, "sites": [["Li", "4a", 0, 0.1501, 0], ["Li", "4a", 0.075, 0.3484, 0.6811], ["Li", "4a", 0.2772, 0.3147, 0.0326], ["Li", "4a", 0.4092, 0.2463, 0.7819], ["P", "4a", 0.244, 0.1572, 0.3741], ["N", "4a", 0.091, 0.0138, 0.3145], ["N", "4a", 0.262, 0.4469, 0.297], ["N", "4a", 0.3884, 0.0113, 0.516]], "relaxed_in": "r²SCAN", "starting_structure": "a calculated one from the Alexandria database"}, "ground_state": {"method": "r²SCAN", "program": "dft", "energy_above_hull_meV_per_atom": 46, "magnetic_order": "none"}, "notes_on_the_results": {"notes": ["By Löwdin's projections, N1's p orbital along the axis of Vzz holds 1.70 electrons, and the two across it 1.48 each on average; N2's p orbital along the axis of Vzz holds 1.71 electrons, and the two across it 1.49 each on average; N3's p orbital along the axis of Vzz holds 1.73 electrons, and the two across it 1.49 each on average. These counts move charge from anions to cations, so they compare only between sites with like neighbours, and to about 0.03 electron. In our tests such counts followed large changes of a gradient, but not always those of about 10%.", "Where the asymmetry is near 1, Vzz's sign and axis say little."]}, "run_times": {"this_property": ["r²SCAN single point with electric field gradients (16 atoms, 240 k-points): 4 s on 16 vCPUs (AMD EPYC).", "r²SCAN single point (16 atoms, 240 k-points): 7 s on 16 vCPUs (AMD EPYC).", "Together these used 2.9 vCPU-minutes."]}}